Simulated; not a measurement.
{"formula": "ScV2Ga4", "space_group": "I4/mmm", "property": "phonon-limited electrical resistivity", "method": {"name": "An attempt at harmonic phonons and their coupling to each spin's electrons by linear response in PBEsol, without spin–orbit coupling", "program": "dft", "known_error": "It leaves out magnons and disorder of the spins, and in our tests it gave 0.24 to 0.79 times the measured resistivities of seven magnets that are ordered at 300 K, and Fe's current a polarisation of 21%, against 77% measured in a film (arXiv:2412.20531)."}, "notes": ["It's in PBEsol since we don't run r²SCAN's linear response on magnets."], "caution": "The crystal's structure or ground state is in some doubt; see the notes after the results.", "values": {"resistivity_300K_microohm_cm": null}, "structure": {"cell": {"a": 6.468, "c": 5.24}, "sites": [["Sc", "2a", 0, 0, 0], ["V", "4d", 0, 0.5, 0.25], ["Ga", "8h", 0.301, 0.301, 0]], "relaxed_in": "r²SCAN", "starting_structure": "a calculated one from the Materials Project"}, "ground_state": {"method": "r²SCAN", "program": "dft", "energy_above_hull_meV_per_atom": 0, "magnetic_order": "antiferromagnetic"}, "notes_on_the_results": {"notes": ["No value is given. PBEsol loses its moments, so the response would be of another state than the ground state's. Either state may be the real one.", "The remaining notes are on the crystal's structure and ground state.", "Only some starts reach its moments, and DFT often gives such a metal moments that the real one lacks, so this one's may not be real."]}, "run_times": {"this_property": ["PBEsol single point (14 atoms, 48 k-points, spin-polarised): 20 s on 4 vCPUs (Intel Xeon).", "PBEsol relaxation (14 atoms, 160 k-points, spin-polarised, 8 steps): 23 s on 16 vCPUs (AMD EPYC).", "PBEsol single point, 2 runs (14 atoms, 432 k-points): 19 s and 1.7 min (spin-polarised) on 4 vCPUs (AMD EPYC).", "Together these used 15 vCPU-minutes."]}}